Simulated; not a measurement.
{"formula": "Cs4AgAu3", "space_group": "Pmm2", "property": "relaxed structure and formation energy", "method": {"name": "r²SCAN", "program": "our DFT code", "known_error": "On alloys and other crystals with few anions or none in our tests, it missed measured formation enthalpies by 0.05 eV per atom and volumes by 1.5% on average. Its competing phases and elements may have used any of our builds. Put on one zero, their energies agreed within 0.13 meV per atom in nine of ten, but about one magnetic run in fifty ended in another state."}, "notes": ["A learned potential took the relaxation's first steps, and DFT finished it. No distortion of lower symmetry was looked for, except any that an order of spins or orbitals brings, so the crystal may be unstable against one.", "The values with spin–orbit coupling rest on a further run, with no atom moved. All the others leave it out. In our tests on six compounds, our DFT code and VASP differed by 0.01 eV per atom on average in the coupling's effect on the formation energy.", "The hull is built from a list of measured and predicted phases of these elements, in the same method. Most of those were relaxed by a learned potential and then loosely by DFT, which in a few left the potential's cell as it was.", "In our tests the cohesive energies of 22 transition metals missed by 0.4 eV per atom on average, and a compound carries its elements' errors in proportion.", "A label such as Cs1 counts that element's sites, in the structure's order.", "The formation energy is relative to bcc Cs, fcc Ag and fcc Au.", "Our list of phases has no other structure of this formula, so none was compared."], "caution": "Some of these results are doubtful; see the notes after them.", "structure": {"cell": {"a": 5.016, "b": 5.118, "c": 12.789}, "sites": [["Cs", "1a", 0, 0, 0], ["Cs", "1b", 0, 0.5, 0.4869], ["Cs", "1c", 0.5, 0, 0.2764], ["Cs", "1d", 0.5, 0.5, 0.7791], ["Ag", "1a", 0, 0, 0.6842], ["Au", "1b", 0, 0.5, 0.1968], ["Au", "1c", 0.5, 0, 0.5785], ["Au", "1d", 0.5, 0.5, 0.0776]], "relaxed_in": "r²SCAN", "before_relaxation": {"source": "a calculated one from the Alexandria database", "space_group": "Pmm2", "cell": {"a": 5.115, "b": 5.146, "c": 12.935}, "sites": [["Cs", "1a", 0, 0, 0], ["Cs", "1b", 0, 0.5, 0.4876], ["Cs", "1c", 0.5, 0, 0.275], ["Cs", "1d", 0.5, 0.5, 0.7781], ["Ag", "1a", 0, 0, 0.6871], ["Au", "1b", 0, 0.5, 0.1987], ["Au", "1c", 0.5, 0, 0.5767], ["Au", "1d", 0.5, 0.5, 0.0747]]}}, "values": {"formation_energy_eV_per_atom": -0.265, "energy_above_hull_meV_per_atom": 18, "cohesive_energy_eV_per_atom": 2.25, "band_gap_eV": 0.0, "states_at_fermi_level_per_eV_per_atom": 0.05, "unenhanced_sommerfeld_coefficient_mJ_per_K2_per_mol_of_atoms": 0.11, "density_g_per_cm3": 6.22, "volume_Å3_per_atom": 41.04, "magnetic_order": "none", "formation_energy_with_spin_orbit_eV_per_atom": -0.236, "band_gap_with_spin_orbit_eV": 0.0, "states_at_fermi_level_with_spin_orbit_per_eV_per_atom": 0.05, "dimensions_of_bonding": 3, "is_polar": true, "nearest_neighbours_Å": {"Ag–Au": 2.85, "Au–Au": 2.93, "Cs–Ag": 3.59, "Cs–Au": 3.59}, "neighbours": {"Cs1": "6 Au (2 at 3.59 and 4 at 3.72 Å), 1 Ag at 4.04 Å and 6 Cs (2 at 4.33 and 4 at 4.56 Å)", "Cs2": "2 Ag at 3.59 Å, 5 Au (1 at 3.71 and 4 at 3.77 Å) and 6 Cs (4 at 4.48 and 2 at 4.50 Å)", "Cs3": "7 Au (2 at 3.61, 4 at 3.73 and 1 at 3.86 Å) and 6 Cs (2 at 4.33 and 4 at 4.48 Å)", "Cs4": "3 Au (2 at 3.62 and 1 at 3.82 Å), 4 Ag at 3.78 Å and 6 Cs (2 at 4.50 and 4 at 4.56 Å)", "Ag": "2 Au at 2.85 Å (123° apart) and 7 Cs (2 at 3.59, 4 at 3.78 and 1 at 4.04 Å)", "Au1 and Au3": "2 Au at 2.93 Å (117° apart) and 7 Cs at 3.59 to 3.82 Å", "Au2": "2 Ag at 2.85 Å (123° apart) and 7 Cs (2 at 3.62, 4 at 3.77 and 1 at 3.86 Å)"}, "lowest_mixture_of_other_formulas": [{"formula": "Cs5Au4", "space_group": "Pnma", "share_of_atoms": 0.844, "formation_energy_eV_per_atom": -0.335, "structure_is_by_analogy": true}, {"formula": "Ag", "share_of_atoms": 0.125}, {"formula": "Cs", "share_of_atoms": 0.031}], "energy_above_that_mixture_meV_per_atom": 18}, "notes_on_the_results": {"notes": ["The states at the Fermi level are averaged over about 0.1 eV. Its bands overlap so little that this average may be what gives it most of them, so they and the Sommerfeld coefficient are only rough.", "The relaxed crystal is itself among the listed phases, one from Alexandria.", "No lower state came from starting with parallel spins.", "It has no gap, as the valence and conduction bands overlap, by at least 0.11 eV.", "With spin–orbit coupling it has no gap, as the valence and conduction bands overlap by at least 0.15 eV. Without it there is none, as they overlap by at least 0.11 eV. The two overlaps come from different k-points, so a change in them needn't all be the coupling's.", "Its bands, in r²SCAN, touch or overlap only slightly, and that functional can close a real gap."]}, "run_times": {"relaxation_and_ground_state": ["The learned potential PET-MAD, first guess at the structure, which DFT may not use (8 atoms): 11 s on 4 vCPUs (AMD EPYC).", "Our DFT code, r²SCAN single point, 4 runs (8 atoms): from 15 s (100 k-points, light settings) to 29 s (100 k-points, spin-polarised, light settings) on 4 vCPUs (Intel Xeon), summing to 89 s.", "Our DFT code, r²SCAN relaxation, 2 runs (8 atoms): 16 s (120 k-points, 5 steps) and 22 s (288 k-points, 2 steps) on 16 vCPUs (Intel Xeon).", "Our DFT code, r²SCAN single point with band energies, 2 runs (8 atoms, 128 k-points): 21 s (bands at 152 k-points) and 57 s (bands at 423 k-points) on 16 vCPUs (Intel Xeon).", "Our DFT code, r²SCAN single point with band energies, 2 runs (8 atoms, 128 k-points): 32 s (bands at 14 k-points) and 37 s (bands at 31 k-points) on 4 vCPUs (Intel Xeon).", "Our DFT code, r²SCAN single point with density of states (8 atoms, 64 k-points, 512-point k-mesh for the density of states): 33 s on 16 vCPUs (Intel Xeon).", "Our DFT code, r²SCAN+SOC single point with density of states (8 atoms, 64 k-points, 512-point k-mesh for the density of states): 4.2 min on 16 vCPUs (Intel Xeon).", "Our DFT code, r²SCAN+SOC single point with band energies (8 atoms, 64 k-points, bands at 16 k-points): 28 s on 16 vCPUs (Intel Xeon).", "Together these used 2.1 vCPU-hours."]}}